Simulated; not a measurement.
{"formula": "MgZr2Sn", "space_group": "P4/mmm", "property": "optical response and colour of a metal", "method": {"name": "r²SCAN", "program": "dft", "known_error": "In our tests on 21 metals, its reflectance near 633 nm missed the measured one by 4 percentage points in the median, but by 19 to 28 in copper, TiN and AuAl₂, and in an earlier test by 38 in VN."}, "notes": ["The spectrum is that of independent particles, without local fields or spin–orbit coupling. The free electrons' damping isn't calculated, but taken as 0.1 eV. The transitions between bands are smeared by 0.1 eV, and their lifetimes, which would smooth peaks and dips, are left out.", "A reflectance is a flat surface's at normal incidence, and the colour is that of its mirror reflection in daylight. They and ε are means over polarisations. The film is free-standing and has that mean ε, and the sunlight is AM1.5G. The sphere is far smaller than the wavelength, and a value for a range is a mean over photon energy.", "The lowest plasmon is taken as the first energy at which ε₁ rises through zero with an ε₂ under 2, or under 5 if that zero is sharp. The strongest peak of energy loss can lie far higher. Over 8 eV ε₁ often grazes zero, so the plasmon can be many eV wide, and another zero could have counted. Its energy hasn't been tested against measurement."], "values": {"unscreened_plasma_energy_of_free_electrons_eV": 4.68, "least_unscreened_plasma_energy_over_polarisations_eV": 4.04, "polarisation_of_plasmon_and_onset": "across c", "lowest_plasmon_eV": 15.53, "interband_onset_eV": null, "reflectance_percent": {"450 nm": 48, "550 nm": 47, "633 nm": 47, "650 nm": 47}, "permittivity_at_633_nm": {"ε1": 2.2, "ε2": 15}, "interband_ε2": {"0.5 eV": 55, "0.75 eV": 29, "1 eV": 15, "1.25 eV": 14, "1.5 eV": 16, "2 eV": 14, "3 eV": 12, "5 eV": 12}, "colour_CIELAB": {"L*": 74, "a*": -1, "b*": -1, "C*": 1}, "sunlight_absorbed_by_an_opaque_piece_percent": 45, "daylight_through_a_10_nm_film_percent": 28, "width_of_hyperbolic_range_eV": 0.0, "absorption_of_a_small_sphere_in_water_um2_per_um3": {"400 to 700 nm": 16, "700 to 1350 nm": 7.9}, "mean_interband_ε2_from_800_to_2500_nm": 22}, "structure": {"cell": {"a": 4.387, "c": 4.521}, "sites": [["Mg", "1a", 0, 0, 0], ["Zr", "2e", 0, 0.5, 0.5], ["Sn", "1c", 0.5, 0.5, 0]], "relaxed_in": "r²SCAN", "starting_structure": "a calculated one from the Alexandria database"}, "ground_state": {"method": "r²SCAN", "program": "dft", "energy_above_hull_meV_per_atom": 88, "magnetic_order": "none"}, "notes_on_the_results": {"notes": ["The free electrons' plasma energy is 4.68 eV (5.0 across c and 4.0 along c). The plasmon is given for light polarised across c, where the crystal conducts best. That polarisation's ε₁ first rises through zero at 1.89 eV, but with an ε₂ of 17 that is too damped to count as a plasmon. The lowest zero that is sharp, or has little loss, is the plasmon at 15.53 eV.", "Up to 8 eV, the mean ε₂ of the transitions between bands has local peaks of 13 at 4.8 eV and 10 at 6.0 eV. For light polarised across c, the ε₂ of the transitions between bands is already over 1 at 0.3 eV, the lowest energy that is looked at, so no onset is given. A clear window, in which it stays under 1 just above the plasmon, is looked for only where the plasmon lies under 5 eV.", "At 633 nm, depending on the polarisation, it reflects 50% across c and 41% along c, a contrast of 8 points by the unrounded values.", "The absorption of a small sphere of it in water has no strong, clear peak between 0.5 and 5 eV, but rises to 45 μm² per μm³ by 5 eV. The sphere's plasmon needs ε₁ near −3.5 and a small ε₂.", "From 5.20 eV to 5.99 eV, ε₁ is negative for one polarisation and positive for another, and that is the widest of several such stretches. But to count as hyperbolic it has to be larger in size than ε₂ in both, and no such range is 0.05 eV wide. Within that stretch it comes nearest at 5.44 eV, where ε is −3.5 + 7.9i across c and 2.2 + 7.9i along c."]}, "run_times": {"this_property": ["r²SCAN single point with independent-particle optics (4 atoms, 686 k-points, 63 bands, k·p interpolation between the k-points): 38 s on 4 vCPUs (Intel Xeon)."]}}